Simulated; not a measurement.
{"material": "amorphous Sb₁₆S₈₄", "nominal_atomic_percent": {"S": 84.0, "Sb": 16.0}, "how_its_cells_were_made": "A learned potential (a NEP) cooled 6 melts of about 100 atoms (starting temperature 1200 K) at 0.7 K/ps, under 0.3 GPa, and another, PET-MAD, annealed them. VASP, in r²SCAN+rVV10 without spin, then relaxed each glass's atoms and volume at 0 K. The melts were cooled under a load, which was chosen to bring six trial glasses near their measured densities. So fast a quench leaves more disorder than a real glass has, and the composition may really crystallise or unmix.", "cell": "Number 3 of 6. One cell's values scatter about the glass's.", "atoms_in_the_cell": {"S": 84, "Sb": 16}, "structure": {"method": "A learned potential's quench, last relaxed in r²SCAN+rVV10 by our DFT code.", "cubic_cell_side_angstrom": 13.91, "positions_angstrom": {"S": [[2.83, 0.24, 1.1], [12.63, 5.02, 12.26], [2.15, 0.55, 6.99], [7.94, 3.63, 8.79], [9.94, 3.29, 9.0], [11.24, 9.37, 10.08], [8.4, 8.35, 3.85], [8.13, 9.96, 11.07], [9.71, 5.49, 13.53], [0.5, 9.72, 10.07], [11.97, 0.15, 7.2], [5.51, 1.31, 8.34], [1.18, 7.95, 5.26], [13.14, 12.75, 10.63], [2.18, 12.17, 1.29], [0.83, 11.76, 9.78], [10.17, 0.63, 10.89], [1.46, 10.07, 5.95], [5.71, 12.47, 10.87], [5.23, 10.06, 1.66], [5.81, 9.32, 8.28], [4.32, 8.17, 1.44], [4.52, 9.07, 9.87], [11.03, 10.33, 11.87], [7.08, 13.42, 11.92], [11.56, 2.54, 0.14], [9.07, 11.22, 0.78], [2.56, 11.15, 4.59], [9.78, 9.36, 5.0], [10.75, 5.84, 11.8], [10.29, 2.72, 10.96], [12.46, 6.89, 2.01], [13.57, 0.15, 3.28], [5.05, 3.98, 11.13], [5.39, 10.78, 13.68], [10.83, 11.33, 1.9], [4.46, 0.48, 2.33], [3.76, 1.37, 4.07], [2.53, 3.93, 1.68], [12.65, 4.03, 6.83], [5.94, 6.18, 5.98], [7.61, 11.98, 3.49], [7.15, 1.43, 5.52], [0.25, 7.41, 6.95], [2.72, 8.03, 2.62], [9.27, 7.66, 2.13], [11.88, 10.58, 6.93], [3.01, 4.96, 5.04], [8.5, 12.56, 6.82], [8.4, 8.44, 12.37], [0.58, 5.79, 9.71], [9.21, 4.96, 5.81], [2.71, 1.13, 10.31], [6.38, 5.61, 0.19], [7.39, 2.14, 13.88], [10.41, 8.91, 13.18], [0.33, 1.27, 12.45], [1.03, 9.03, 1.74], [8.74, 3.21, 3.1], [7.48, 1.54, 3.5], [13.28, 12.16, 4.0], [8.33, 0.18, 10.22], [4.52, 2.98, 7.65], [1.15, 5.14, 4.15], [10.79, 6.77, 8.02], [4.45, 11.27, 5.4], [8.01, 4.83, 4.06], [2.55, 9.34, 12.62], [9.16, 9.38, 9.37], [12.37, 3.34, 3.22], [6.02, 1.18, 12.76], [8.03, 12.75, 1.62], [5.3, 7.5, 10.96], [3.43, 3.15, 13.89], [13.67, 13.12, 12.56], [10.65, 6.22, 2.72], [7.65, 5.63, 9.21], [10.65, 0.96, 1.06], [2.37, 4.93, 10.42], [0.57, 9.43, 12.09], [13.2, 4.37, 10.4], [13.6, 2.1, 0.26], [5.46, 9.57, 4.85], [8.79, 0.72, 6.49]], "Sb": [[11.95, 6.25, 6.03], [13.6, 12.32, 6.51], [4.67, 5.63, 9.36], [4.53, 8.02, 6.57], [8.25, 6.91, 7.03], [2.11, 2.6, 8.47], [4.15, 5.34, 13.02], [3.18, 11.73, 12.99], [13.18, 8.75, 3.44], [7.72, 4.32, 12.52], [10.61, 12.24, 8.24], [9.96, 11.76, 4.25], [4.35, 3.69, 3.33], [11.29, 1.16, 3.48], [3.7, 13.52, 8.64], [0.09, 3.08, 5.03]]}}, "density": {"method": "The volume that VASP's r²SCAN+rVV10 gave after the learned potential's quench.", "known_error": "It was about 4% under the measured density in 32 chalcogenide glasses and films.", "g_per_cm3": 2.86}, "thermal_conductivity": {"method": "Calculated by the harmonic theory of Allen and Feldman, in r²SCAN+rVV10 without spin, by our plane-wave PAW DFT code. That relaxed the cell's atoms again at its volume, to 0.003 eV/Å, and found its force constants by perturbation theory, at 300 eV and Γ. They were interpolated to 4×4×4 wavevectors, with the long-ranged forces of the Born charges. A mode's diffusivity sums its couplings to the others by the heat flux, and we gave that sum's delta function a Gaussian's standard deviation of 0.55 meV, which is four spacings of the lower half of the modes. The modes have Bose–Einstein statistics, and the structure is frozen at every temperature. Anharmonicity, the long free paths of sound waves, any electrons' heat and a film's interfaces are left out.", "known_error": "It usually reads low, and it failed its check on changes. For about 35 chalcogenide glasses and films at room temperature, it gave a median of about 0.75 of the measured value, and 0.6 to 1.15 for eight in ten. Most bulk selenides read about 0.7, as did Ge₂Sb₂Te₅, the best-measured film, while one laboratory's films and two Te-rich glasses mostly read high. It followed the changes among bulk Ge–Ga–Se glasses, but among like tellurides it did worse than assuming none. Other temperatures are unchecked, and many such glasses soften or crystallise below 600 K.", "at_300_k_w_per_m_k": 0.152, "along_x_y_and_z_at_300_k_w_per_m_k": [0.161, 0.144, 0.151], "by_temperature_w_per_m_k": {"100 K": 0.135, "150 K": 0.144, "200 K": 0.149, "250 K": 0.151, "300 K": 0.152, "400 K": 0.154, "500 K": 0.154, "600 K": 0.155}}, "run_times": ["r²SCAN+rVV10 relaxation, perturbation theory with a field and Allen–Feldman sums in our DFT code (100 atoms): 546 s on 16 vCPUs (AMD EPYC)."]}